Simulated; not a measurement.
{"formula": "Mg3ZrAu2", "space_group": "Pmc2_1", "property": "Bader charges", "method": {"name": "r²SCAN, with Bader's analysis of the density", "program": "our DFT code", "known_error": "In our tests on over 100 crystals, our DFT code's and VASP's mean charges of an element differed by 0.01 e in the median, and by about 0.3 e at most, in perchlorates, where our DFT code's match a calculation with all the electrons."}, "notes": ["Sites are numbered by element in the order of the structure's list, and are given only where an element's atoms differ by 0.05 e or more.", "A Bader charge is not an oxidation state: in a salt it's usually smaller, and in an alloy it also counts how the atoms share the space.", "Our own script averages the atoms' charges, and gives any maximum of the density on a bond between two like atoms of a non-metal or metalloid to those atoms.", "Electrons between the atoms, as in an electride, count as an atom's unless the density has a maximum there.", "The values leave out spin–orbit coupling."], "caution": "The crystal's structure or ground state is in some doubt; see the notes after the results.", "structure": {"cell": {"a": 4.61, "b": 8.464, "c": 5.918}, "sites": [["Mg", "2a", 0, 0.0463, 0], ["Mg", "2a", 0, 0.309, 0.3456], ["Mg", "2b", 0.5, 0.1724, 0.7182], ["Zr", "2b", 0.5, 0.4744, 0.0546], ["Au", "2a", 0, 0.3582, 0.8049], ["Au", "2b", 0.5, 0.1508, 0.2545]], "relaxed_in": "r²SCAN", "starting_structure": "a calculated one from the Alexandria database"}, "values": {"mean_charges_e": {"Mg": 1.52, "Zr": 1.1, "Au": -2.84}, "charges_of_unlike_sites_e": {"Mg1": 1.49, "Mg2": 1.54, "Mg3": 1.54, "Au1": -2.63, "Au2": -3.04}, "mean_basin_volumes_Å3": {"Mg": 6.6, "Zr": 17.6, "Au": 39.0}}, "ground_state": {"method": "r²SCAN", "program": "our DFT code", "energy_above_hull_meV_per_atom": 39, "magnetic_order": "none"}, "notes_on_the_results": {"notes": ["The remaining notes are on the crystal's structure and ground state.", "Started from a learned potential's guess instead, DFT relaxes the crystal into another form, with space group Pmc2_1 and 19.72 Å³ per atom, which is 9 meV per atom lower, and which the energy above the hull doesn't count."]}, "run_times": {"this_property": ["Our DFT code, r²SCAN single point with Bader charges (12 atoms, 378 k-points): 61 s on 4 vCPUs (AMD EPYC)."]}}